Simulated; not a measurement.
{"formula": "C9H14Cl6N2O4", "space_group": "P2_1", "property": "effective masses", "method": {"name": "r²SCAN+rVV10 without spin–orbit coupling or phonons, as the bare bands' conductivity masses, averaged over each edge's carriers at 300 K", "program": "The DFT code and BoltzTraP2 26.3.1"}, "notes": ["A carrier's mass is the harmonic mean over directions.", "The distance to the next band is the least at one k-point, among the states within 0.1 eV of the edge.", "A density-of-states mass gives the effective density of states at 300 K, and can lie under the conductivity mass where a band isn't parabolic.", "Values are capped at 50 mₑ. A heavier mass is only rough, and the interpolation's noise can make it far too light.", "Coordinates of k are in the reciprocal axes of the conventional cell.", "The remaining notes are on the crystal's structure and ground state.", "In a crystal of molecules, the gap in r²SCAN+rVV10 was typically 35 to 45% narrower than by G₀W₀ in our tests."], "caution": "Some of these results are doubtful; see the notes after them.", "values": {"electron_mass_mₑ": 3.3, "electron_masses_by_direction_mₑ": {"along c": 1.2, "normal to the bc plane": 20, "along b": "over 50"}, "electron_density_of_states_mass_mₑ": 6.6, "effective_density_of_conduction_states_at_300_K_per_cm3": 4.3e+20, "conduction_bottom_at": "near k = (0.17, 0, −0.02)", "distance_to_the_next_conduction_band_eV": 0.0, "hole_mass_mₑ": 12, "hole_masses_by_direction_mₑ": {"at 3° from a": 5.1, "at 3° from the normal to the ab plane": 22, "along b": "over 50"}, "hole_density_of_states_mass_mₑ": 10, "effective_density_of_valence_states_at_300_K_per_cm3": 8e+20, "valence_top_at": "zone-boundary point k = (0.5, 0, −0.5)", "distance_to_the_next_valence_band_eV": 0.0}, "structure": {"cell": {"a": 6.284, "b": 18.909, "c": 6.79, "beta": 96.23}, "sites": [["C", "2a", 0.1306, 0, 0.153], ["C", "2a", 0.148, 0.5283, 0.3453], ["C", "2a", 0.1458, 0.65, 0.2216], ["C", "2a", 0.2475, 0.9302, 0.2377], ["C", "2a", 0.2563, 0.2232, 0.3173], ["C", "2a", 0.3504, 0.6353, 0.1301], ["C", "2a", 0.354, 0.5128, 0.2574], ["C", "2a", 0.364, 0.4357, 0.2026], ["C", "2a", 0.3622, 0.149, 0.3725], ["H", "2a", -0.0128, 0.6123, 0.4563], ["H", "2a", 0.0053, 0.6386, 0.117], ["H", "2a", 0.0083, 0.5155, 0.2413], ["H", "2a", 0.1412, 0.4982, 0.4808], ["H", "2a", 0.1408, 0.7052, 0.268], ["H", "2a", 0.2365, 0.4219, 0.087], ["H", "2a", 0.2559, 0.6162, 0.509], ["H", "2a", 0.2418, 0.5452, -0.0313], ["H", "2a", 0.3452, 0.4037, 0.3329], ["H", "2a", 0.3552, 0.6655, 0.9944], ["H", "2a", 0.4917, 0.6482, 0.2318], ["H", "2a", 0.4911, 0.5279, 0.3624], ["H", "2a", 0.5092, 0.5494, 0.02], ["H", "2a", 0.5172, 0.4222, 0.1519], ["O", "2a", 0.0531, 0.5087, 0.7991], ["O", "2a", 0.2285, 0.0359, 0.0387], ["O", "2a", 0.2621, 0.1099, 0.4774], ["O", "2a", 0.4572, 0.6403, 0.6824], ["N", "2a", 0.1327, 0.6041, 0.3977], ["N", "2a", 0.3654, 0.5591, 0.0788], ["Cl", "2a", 0.0285, 0.7193, 0.7174], ["Cl", "2a", 0.1631, 0.9017, 0.4654], ["Cl", "2a", 0.1759, 0.8627, 0.0546], ["Cl", "2a", 0.3371, 0.2778, 0.529], ["Cl", "2a", 0.3473, 0.2608, 0.1028], ["Cl", "2a", 0.4711, 0.4412, 0.7331]], "relaxed_in": "r²SCAN+rVV10", "starting_structure": "a measured one from the Crystallography Open Database"}, "ground_state": {"method": "r²SCAN+rVV10", "program": "dft", "energy_above_hull_meV_per_atom": 232, "magnetic_order": "none"}, "notes_on_the_results": {"notes": ["Electrons, whose edge lies at a point near k = (0.17, 0, −0.02): 1.17 mₑ along c, 19.5 normal to the bc plane and 56 along b, with a harmonic mean of 3.26. Their density-of-states mass, with all bands and valleys, is 6.60 mₑ. At the edge's own wavevector, the next band lies 0.02 eV higher. Among the states within 0.1 eV of the edge, that vertical distance falls to zero.", "Holes, whose edge lies at the zone-boundary point k = (0.5, 0, −0.5): 5.10 mₑ at 3° from a, 21.9 at 3° from the normal to the ab plane and 190 along b, with a harmonic mean of 12.1. Their density-of-states mass, with all bands and valleys, is 10.1 mₑ. Two bands meet at the edge, to within 5 meV.", "HSE06 puts the valence top at Γ, so the holes' masses may differ from these.", "The remaining notes are on the crystal's structure and ground state.", "Its volume ends 8% smaller than in the measured structure from which it began. The calculation leaves out thermal and zero-point expansion."], "on_the_method": {"known_error": "We have no test on crystals of molecules or on bands as narrow as its electrons' and holes', whose masses depend strongly on the functional, and whose real carriers often hop as small polarons."}}, "run_times": {"this_property": ["r²SCAN+rVV10 single point with band energies, 6 runs (70 atoms, 12 k-points): from 25 s (bands at 1 k-point) to 7.4 min (bands at 320 k-points) on 16 vCPUs (Intel Xeon), summing to 21 min.", "BoltzTraP2, band interpolation and Boltzmann transport (70 atoms, 12 bands, 258 irreducible k-points): 4 s on 4 vCPUs (Intel Xeon).", "Together these used 5.7 vCPU-hours."]}}